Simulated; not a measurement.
{"formula": "Ca5(PO4)3Cl", "space_group": "P6_3/m", "property": "elastic stiffness", "method": {"name": "r²SCAN, from the stresses under strains of about 1% with the atoms relaxed, at 0 K", "program": "dft", "known_error": "In our tests of r²SCAN on semiconductors and insulators without moments, the bulk modulus was typically 6% from the measured one (167 crystals), and the shear modulus 4%, mostly too high (57)."}, "notes": ["The constants are the independent ones, in Voigt's notation, with x along a and y in the plane of a and b.", "The first three moduli are a polycrystal's, as Hill's means of Reuss's and Voigt's bounds, and they give the sound speeds and the Debye temperature. The hydrostatic bulk modulus is a single crystal's, in the limit of zero pressure. The minimum conductivity is Cahill's estimate of what vibrations alone would carry in the same solid fully disordered, at high temperature, and isn't the crystal's.", "An elastically stable crystal can still have unstable vibrations.", "The remaining notes are on the crystal's structure and ground state.", "The gap in r²SCAN is typically 20 to 30% too narrow, by our tests."], "values": {"bulk_modulus_GPa": 78.7, "shear_modulus_GPa": 43.5, "young_modulus_GPa": 110, "poisson_ratio": 0.27, "elastically_stable": true, "elastic_constants_GPa": {"C11": 120, "C12": 29.2, "C13": 67.0, "C33": 182, "C44": 44.3}, "density_g_per_cm3": 3.17, "hydrostatic_bulk_modulus_GPa": 74.1, "bulk_modulus_bounds_GPa": [74.1, 83.2], "shear_modulus_bounds_GPa": [42.9, 44.1], "universal_anisotropy_index": 0.26, "bulk_over_shear_modulus": 1.81, "young_moduli_along_x_y_z_GPa": [95.2, 95.2, 122], "linear_compressibilities_along_x_y_z_per_TPa": [6.32, 6.32, 0.84], "longitudinal_sound_speed_km_per_s": 6.56, "transverse_sound_speed_km_per_s": 3.7, "mean_sound_speed_km_per_s": 4.12, "debye_temperature_K": 522, "minimum_lattice_thermal_conductivity_W_per_m_K": 1.4}, "measured": ["Measured on Ca5(PO4)3Cl (apatite): Poisson's ratio 0.27 (powder, synthetic, isotropic compact, extrapolated from high pressure to full density, ultrasonic wave propagation).", "Measured on Ca5(PO4)3Cl (chlorapatite): Young's modulus 94.3 GPa (synthetic, ultrasonic).", "Measured on Ca5(PO4)3Cl (apatite): Young's modulus 94.3 GPa (powder, synthetic, isotropic compact, extrapolated from high pressure to full density, ultrasonic wave propagation).", "Measured on Ca5(PO4)3Cl (chlorapatite): bulk modulus 93 GPa.", "Measured: density 3.199 g/cm³ (chlorapatite, hexagonal, calculated from X-ray cell).", "Measured: density 3.178 g/cm³ (chlorapatite, 298 K, X-ray density, X-ray diffraction).", "Measured: density 3.185 g/cm³ (chlorapatite, from X-ray cell).", "Measured on Ca5(PO4)3Cl (chlorapatite): shear modulus 37.1 GPa (synthetic, ultrasonic).", "Measured on Ca5(PO4)3Cl (apatite): shear modulus 37.1 GPa (powder, synthetic, isotropic compact, extrapolated from high pressure to full density, ultrasonic wave propagation)."], "structure": {"cell": {"a": 9.709, "c": 6.674}, "sites": [["Ca", "4f", "1/3", "2/3", 0.0046], ["Ca", "6h", 0.2627, 0.0167, 0.25], ["P", "6h", 0.4121, 0.3792, 0.25], ["O", "6h", 0.1458, 0.6472, 0.25], ["O", "6h", 0.5344, 0.131, 0.25], ["O", "12i", 0.0855, 0.3554, 0.5644], ["Cl", "2b", 0, 0, 0]], "relaxed_in": "r²SCAN", "starting_structure": "a calculated one from the Materials Project"}, "ground_state": {"method": "r²SCAN", "program": "dft", "energy_above_hull_meV_per_atom": 0, "magnetic_order": "none"}, "run_times": {"this_property": ["r²SCAN relaxation in a fixed cell for the elastic constants, 5 runs (42 atoms, 45 k-points): from 12 s (2 steps) to 42 s (5 steps) on 16 vCPUs (AMD EPYC), summing to 2.3 min."]}}